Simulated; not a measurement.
{"formula": "Sc2Ni2Si3", "space_group": "Cmcm", "property": "electric field gradients and quadrupole couplings", "method": {"name": "r²SCAN", "program": "our DFT code", "known_error": "In our tests on 74 crystals, 83 quadrupole couplings of various elements lay typically 10% from the measured ones, and within 25% four times in five, though small ones can be far off."}, "notes": ["The gradients are for atoms at rest. Vzz is the tensor's principal value of largest size. A coupling is the size of eQVzz/h, for the isotope's tabulated quadrupole moment Q (Stone, IAEA, INDC(NDS)-0833, 2021). A site's number counts its element's sites in the structure's order.", "The gradient at Ni is less sure than the known error says. In our repeats of gradients over 0.3 × 10²¹ V/m² that passed our other checks, our DFT code's and VASP's sizes differed by over a quarter at 17 of 48 sites of Ni and 12 of 44 of Ir, against 4% of all others."], "caution": "Some of these results are doubtful; see the notes after them.", "structure": {"cell": {"a": 3.865, "b": 16.506, "c": 6.427}, "sites": [["Sc", "4c", 0, 0.051, 0.25], ["Sc", "4c", 0, 0.8429, 0.25], ["Ni", "8f", 0, 0.3038, 0.553], ["Si", "4c", 0, 0.2238, 0.25], ["Si", "8f", 0, 0.4347, 0.0653]], "relaxed_in": "r²SCAN", "starting_structure": "a calculated one from the Alexandria database"}, "values": {"sites": {"Sc1": {"Vzz_1e21_V_per_m2": -0.61, "asymmetry": 0.85, "Vzz_axis": "along c", "isotope": "45Sc", "quadrupole_coupling_size_MHz": 3.24, "highest_NQR_line_MHz": 0.641}, "Sc2": {"Vzz_1e21_V_per_m2": 1.33, "asymmetry": 0.8, "Vzz_axis": "along c", "isotope": "45Sc", "quadrupole_coupling_size_MHz": 7.1, "highest_NQR_line_MHz": 1.42}, "Ni": {"Vzz_1e21_V_per_m2": -2.44, "asymmetry": 0.72, "isotope": "61Ni", "quadrupole_coupling_size_MHz": 9.55, "highest_NQR_line_MHz": 5.17}, "Si1": {"Vzz_1e21_V_per_m2": -2.69, "asymmetry": 0.97}, "Si2": {"Vzz_1e21_V_per_m2": 1.62, "asymmetry": 0.41}}}, "ground_state": {"method": "r²SCAN", "program": "our DFT code", "energy_above_hull_meV_per_atom": 15, "magnetic_order": "none"}, "notes_on_the_results": {"notes": ["At Ni, Si1 and Si2, a coarser mesh of k-points may change the gradient by up to a quarter, or by 0.04 × 10²¹ V/m² where it is small.", "Where the asymmetry is near 1, Vzz's sign and axis say little."]}, "run_times": {"this_property": ["Our DFT code, r²SCAN single point with electric field gradients, 2 runs (14 atoms): 10 s (450 k-points) and 20 s (960 k-points) on 16 vCPUs (AMD EPYC)."]}}